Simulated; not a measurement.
{"formula": "V3O5F3", "space_group": "Cc", "property": "effective masses", "method": {"name": "r²SCAN+U without spin–orbit coupling or phonons, as the bare bands' conductivity masses, averaged over each edge's carriers at 300 K", "program": "The DFT code and BoltzTraP2 26.3.1"}, "notes": ["A carrier's mass is the harmonic mean over directions.", "The distance to the next band is the least at one k-point, among the states within 0.1 eV of the edge.", "A density-of-states mass is that of one band with both spins which would hold as many carriers.", "The moments are held in their order, which a real crystal may have lost at 300 K. Another order, even of nearly the same energy, can halve or double a heavy mass.", "Values are capped at 50 mₑ. A heavier mass is only rough, and the interpolation's noise can make it far too light.", "These masses can depend strongly on the U, and with the same U two codes differed by a quarter in one of our tests. Real carriers in such a crystal may hop as small polarons, which are left out.", "Coordinates of k are in the reciprocal axes of the conventional cell.", "The remaining notes are on the crystal's structure and ground state.", "r²SCAN+U can choose the wrong magnetic order, or give one to a crystal that really has none.", "A U can give moments to a compound with one d electron that really has none, as it does the metal SrVO₃, and VO₂, whose ions really pair."], "caution": "Some of these results are doubtful; see the notes after them.", "structure": {"cell": {"a": 8.929, "b": 11.259, "c": 4.896, "beta": 90.89}, "sites": [["V", "4a", 0, 0.0711, 0], ["V", "4a", 0.0096, 0.4044, 0.5169], ["V", "4a", 0.2591, 0.1656, 0.5048], ["O", "4a", 0.1326, 0.0645, 0.6372], ["O", "4a", 0.1361, 0.3035, 0.6058], ["O", "4a", 0.3872, 0.1706, 0.8126], ["O", "4a", 0.3974, 0.073, 0.3171], ["O", "4a", 0.4019, 0.4527, 0.7761], ["F", "4a", 0.1177, 0.46, 0.2017], ["F", "4a", 0.1458, 0.1793, 0.151], ["F", "4a", 0.3854, 0.3032, 0.35]], "relaxed_in": "r²SCAN+U (U = 1 eV on V)", "starting_structure": "a calculated one from the Materials Project"}, "values": {"electron_mass_mₑ": 3.1, "electron_masses_by_direction_mₑ": {"at 7° from c": 1.7, "along b": 4.8, "at 7° from the normal to the bc plane": 6.5}, "electron_density_of_states_mass_mₑ": 2.0, "effective_density_of_conduction_states_at_300_K_per_cm3": 7.1e+19, "conduction_bottom_at": "Γ", "distance_to_the_next_conduction_band_of_its_spin_eV": 0.25, "distance_to_the_conduction_bottom_of_the_other_spin_eV": 0.66, "hole_mass_mₑ": 5.0, "hole_masses_by_direction_mₑ": {"at 15° from the normal to the bc plane": 1.9, "at 15° from c": 16, "along b": "over 50"}, "hole_density_of_states_mass_mₑ": 6.7, "effective_density_of_valence_states_at_300_K_per_cm3": 4.3e+20, "valence_top_at": "zone-boundary point k = (0, 1, 0)", "distance_to_the_next_valence_band_of_its_spin_eV": 0.01, "distance_to_the_valence_top_of_the_other_spin_eV": 1.72}, "ground_state": {"method": "r²SCAN+U", "program": "dft", "energy_above_hull_meV_per_atom": 60, "magnetic_order": "ferromagnetic", "kind_of_order_is_decided_in_this_method": false}, "notes_on_the_results": {"notes": ["Holes, whose edge lies at the zone-boundary point k = (0, 1, 0): 1.91 mₑ at 15° from the normal to the bc plane, 15.5 at 15° from c and 91 along b, with a harmonic mean of 5.01. Their density-of-states mass, that of one band with both spins which would hold as many carriers as all their valleys do, is 6.66 mₑ. At the edge's own wavevector, the next band of its spin lies 0.42 eV lower. Among the states within 0.1 eV of the edge, that vertical distance falls to about 0.01 eV. The other spin's edge lies about 1.72 eV lower.", "HSE06 puts the valence top at Γ, so the holes' masses may differ from these.", "The gap of these bands, 0.64 eV, is well under HSE06's, 2.09, but HSE06 can overstate the gaps of such compounds, so either may be the nearer.", "The remaining notes are on the crystal's structure and ground state.", "Another structure of this formula, one from Alexandria in space group Cc too but with its atoms arranged differently, lies 13 meV per atom below the crystal.", "The magnetic order is undecided, since the lowest states are too close to rank with confidence.", "The gap depends on the order: in r²SCAN+U and on the same k-points, another state, with opposed spins and no net moment, has a gap that is 0.15 eV wider."], "on_the_method": {"known_error": "We have no test on magnets or on bands as narrow as its electrons' and holes', whose masses depend strongly on the functional and the U, and whose real carriers often hop as small polarons."}}, "run_times": {"this_property": ["r²SCAN+U single point with band energies, 5 runs (22 atoms, 192 k-points, spin-polarised): from 41 s (bands at 72 k-points) to 2.0 min (bands at 320 k-points) on 16 vCPUs (AMD EPYC), summing to 7.9 min.", "BoltzTraP2, band interpolation and Boltzmann transport (22 atoms, 7 bands, 594 irreducible k-points): 9 s on 4 vCPUs (AMD EPYC).", "Together these used 2.1 vCPU-hours."]}}